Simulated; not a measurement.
{"formula": "ScMg2Ag", "space_group": "Cmcm", "property": "optical response and colour of a metal", "method": {"name": "r²SCAN", "program": "dft", "known_error": "In our tests on 21 metals, its reflectance near 633 nm missed the measured one by 4 percentage points in the median, but by 19 to 28 in copper, TiN and AuAl₂, and in an earlier test by 38 in VN."}, "notes": ["The spectrum is that of independent particles, without local fields or spin–orbit coupling. The free electrons' damping isn't calculated, but taken as 0.1 eV. The transitions between bands are smeared by 0.1 eV, and their lifetimes, which would smooth peaks and dips, are left out.", "A reflectance is a flat surface's at normal incidence, and the colour is that of its mirror reflection in daylight. They and ε are means over polarisations. The film is free-standing and has that mean ε, and the sunlight is AM1.5G. The sphere is far smaller than the wavelength, and a value for a range is a mean over photon energy. The dip is the lowest clear local minimum from 390 to 750 nm, and its place is only rough.", "r²SCAN puts the filled d bands of Ag too high, so any transitions from them begin too low, in a true metal by some tenths of an eV.", "The lowest plasmon is taken as the first energy at which ε₁ rises through zero with an ε₂ under 2, or under 5 if that zero is sharp. The strongest peak of energy loss can lie far higher. Over 8 eV ε₁ often grazes zero, so the plasmon can be many eV wide, and another zero could have counted. Its energy hasn't been tested against measurement."], "values": {"unscreened_plasma_energy_of_free_electrons_eV": 3.72, "least_unscreened_plasma_energy_over_polarisations_eV": 3.65, "polarisation_of_plasmon_and_onset": "none, as they are those of the mean ε", "lowest_plasmon_eV": 10.89, "interband_onset_eV": null, "reflectance_percent": {"450 nm": 47, "550 nm": 64, "633 nm": 70, "650 nm": 70}, "permittivity_at_633_nm": {"ε1": -12, "ε2": 14}, "dip_in_reflectance": {"wavelength_nm": 420, "reflectance_percent": 43}, "interband_ε2": {"0.5 eV": 86, "0.75 eV": 66, "1 eV": 33, "1.25 eV": 32, "1.5 eV": 27, "2 eV": 13, "3 eV": 9.1, "5 eV": 4.4}, "plasmonic_quality_−ε1/ε2_at_633_nm": 0.87, "colour_CIELAB": {"L*": 84, "a*": 0, "b*": 14, "C*": 14}, "sunlight_absorbed_by_an_opaque_piece_percent": 34, "daylight_through_a_10_nm_film_percent": 35, "width_of_hyperbolic_range_eV": 0.0, "absorption_of_a_small_sphere_in_water_um2_per_um3": {"400 to 700 nm": 25, "700 to 1350 nm": 4.3}, "mean_interband_ε2_from_800_to_2500_nm": 47}, "structure": {"cell": {"a": 3.533, "b": 10.863, "c": 8.846}, "sites": [["Sc", "4c", 0, 0.0503, 0.25], ["Mg", "8f", 0, 0.3637, 0.0416], ["Ag", "4c", 0, 0.7599, 0.25]], "relaxed_in": "r²SCAN", "starting_structure": "a calculated one from the Alexandria database"}, "ground_state": {"method": "r²SCAN", "program": "dft", "energy_above_hull_meV_per_atom": 12, "magnetic_order": "none"}, "notes_on_the_results": {"notes": ["The free electrons' plasma energy is 3.72 eV (3.7 along a, 3.7 along b and 3.8 along c). With the transitions between bands, the lowest plasmon lies at 10.89 eV, where the mean ε₁ rises through zero and ε₂, with the free electrons' part, is 0.55.", "Up to 8 eV, the mean ε₂ of the transitions between bands has local peaks of 11 at 3.2 eV and 9.1 at 4.2 eV. It is already over 1 at 0.3 eV, the lowest energy that is looked at, so no onset is given. A clear window, in which it stays under 1 just above the plasmon, is looked for only where the plasmon lies under 5 eV.", "At 633 nm, depending on the polarisation, it reflects 71% along a, 74% along b and 64% along c, a contrast of 10 points.", "Between 0.5 and 5 eV, a small sphere of it in water absorbs with its most prominent peak at 2.75 eV, where its cross-section for each volume is 40 μm² per μm³ and ε is −1.8 + 6.0i for the polarisation that absorbs most. By 5 eV that cross-section has risen further, to 118. The sphere's plasmon needs ε₁ near −3.5 and a small ε₂.", "From 3.92 eV to 4.17 eV, ε₁ is negative for one polarisation and positive for another, and that is the widest of several such stretches. But to count as hyperbolic it has to be larger in size than ε₂ in both, and no such range is 0.05 eV wide. Within that stretch it comes nearest at 4.04 eV, where ε is −2.3 + 8.3i along a, 1.4 + 7.9i along b and −3.8 + 6.5i along c."]}, "run_times": {"this_property": ["r²SCAN single point with independent-particle optics (8 atoms, 384 k-points, 111 bands, k·p interpolation between the k-points): 1.9 min on 4 vCPUs (Intel Xeon)."]}}